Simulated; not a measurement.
{"formula": "TiSe2", "space_group": "R-3m", "property": "band gap", "method": {"name": "HSE06, without phonons or spin–orbit coupling", "program": "dft", "known_error": "In our tests HSE06 closed several narrow gaps, of up to 0.3 eV, and an optical one of 0.75 eV. A zero can also be false where the real crystal has a lower symmetry."}, "notes": ["The calculation keeps the crystal's symmetry, so it could miss a gap that needs orbitals or charges to order, or atoms to pair."], "caution": "The crystal's structure or ground state is in some doubt; see the notes after the results.", "structure": {"cell": {"a": 3.541, "c": 20.071}, "sites": [["Ti", "3a", 0, 0, 0], ["Se", "6c", 0, 0, 0.4091]], "relaxed_in": "r²SCAN+rVV10", "starting_structure": "a calculated one from the Alexandria database"}, "values": {"band_gap_eV": 0.0}, "measured": ["Measured on TiSe2 (1T, normal (undistorted) phase, P-3m1): band gap 0.08 eV (single crystal, ARPES).", "Measured on TiSe2 (P-3m1): band gap 0.07 eV.", "Measured on TiSe2 (1T, normal state (1x1x1), P-3m1): band gap 0.08 eV (300 K, ARPES)."], "ground_state": {"method": "r²SCAN+rVV10", "program": "dft", "energy_above_hull_meV_per_atom": 30, "band_gap_eV": 0.0, "magnetic_order": "none"}, "notes_on_the_results": {"notes": ["The valence and conduction bands overlap, by at least 0.03 eV.", "The remaining notes are on the crystal's structure and ground state.", "The crystal lies 30 meV per atom above another structure of this formula, in space group P-3m1."]}, "run_times": {"this_property": ["HSE06 single point, 2 runs (3 atoms, 256 k-points): 13 s each on 16 vCPUs (AMD EPYC)."]}}